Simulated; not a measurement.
{"formula": "TeO2", "space_group": "C2", "property": "phonon spectrum", "method": {"name": "harmonic phonons by finite displacements in r²SCAN", "program": "The DFT code for the forces and phonopy 4.13 for the interpolation, with our own scripts for the force constants and sums", "known_error": "In our tests of r²SCAN on insulators without moments, the highest optical frequency at Γ, without any longitudinal shift, was typically 1.3% from the measured one (91 crystals) and the entropy at 298 K 1.2% (62), with nine in ten within about 6 and 4%, but one soft polar mode was 30% too low."}, "notes": ["The force constants are from frozen waves at 6 distinct wavevectors, on a superlattice that is at least 8 Å across. 2 further waves were calculated apart, and the interpolation doesn't use them.", "The LO–TO splitting is from Born charges and ε∞ found by perturbation theory with r²SCAN.", "The optical frequencies at Γ are without the shift of the longitudinal modes.", "The sums over the modes are given whether or not the crystal survives to each temperature, and leave out anharmonicity and thermal expansion.", "An instability between the calculated wavevectors could be missed, as could a weak one to a uniform strain.", "The Debye temperature is that of a Debye spectrum with the same mean frequency, and can lie far from the usual one, which rests on the sound waves.", "The dispersion's lines are in the reciprocal axes of the conventional cell, and run from Γ up to the wave that doubles the primitive cell. A point with * is interpolated, which is least sure for the lowest branches, and can make a real mode imaginary. At ζ = 0 the longitudinal modes have their shift for that direction. On a superlattice under 10 Å across, a low mode with * can be off by half or more, as one was in our test of HfVGe. Here the interpolation may well make the lowest modes too soft.", "A negative frequency is an imaginary one.", "Wavevectors q are in the reciprocal axes of the conventional cell.", "The values leave out spin–orbit coupling.", "The remaining notes are on the crystal's structure and ground state.", "The gap in r²SCAN is typically 20 to 30% too narrow, by our tests."], "caution": "Some of these results are doubtful; see the notes after them.", "values": {"has_imaginary_modes": false, "highest_frequency_cm-1": 790, "optical_frequencies_at_gamma_cm-1": [104, 157, 176, 181, 201, 238, 257, 281, 322, 480, 522, 574, 650, 692, 782], "highest_longitudinal_frequency_at_gamma_cm-1": 790, "frequencies_at_zone_boundary_cm-1": {"q = (1, 0, 0)": [15, 61, 102, 121, 158, 159, 182, 219, 237, 274, 289, 352, 469, 551, 568, 697, 780, 788], "q = (1/2, 1/2, 0)": [27, 48, 97, 135, 141, 170, 181, 212, 235, 276, 292, 333, 474, 538, 574, 664, 760, 789], "q = (1, 0, 1/2)": [33, 79, 98, 138, 146, 171, 179, 215, 232, 235, 305, 327, 494, 540, 592, 679, 770, 784], "q = (1/2, 1/2, 1/2)": [39, 52, 102, 114, 159, 183, 192, 218, 253, 278, 296, 342, 483, 537, 603, 663, 751, 783], "q = (0, 0, 1/2)": [40, 44, 96, 102, 136, 178, 227, 244, 268, 280, 291, 396, 477, 519, 659, 677, 709, 783]}, "dispersion_cm-1": {"(ζ, 0, 0)": {"ζ = 0": [0, 0, 0, 117, 157, 181, 185, 201, 257, 264, 294, 369, 480, 522, 581, 692, 778, 786], "ζ = 1/4*": [-3, 27, 38, 118, 152, 172, 182, 219, 252, 268, 286, 366, 479, 526, 580, 693, 778, 786], "ζ = 1/2*": [3, 47, 72, 125, 141, 168, 181, 231, 251, 267, 277, 360, 476, 536, 576, 694, 779, 787], "ζ = 3/4*": [11, 57, 94, 128, 142, 166, 181, 223, 247, 267, 285, 355, 471, 546, 572, 696, 780, 788], "ζ = 1": [15, 61, 102, 121, 158, 159, 182, 219, 237, 274, 289, 352, 469, 551, 568, 697, 780, 788]}, "(0, ζ, 0)": {"ζ = 0": [0, 0, 0, 104, 162, 176, 192, 203, 238, 275, 281, 322, 486, 562, 574, 650, 755, 782], "ζ = 1/4*": [-30, 37, 49, 103, 164, 175, 187, 217, 231, 270, 283, 327, 482, 558, 571, 651, 756, 782], "ζ = 1/2*": [-23, 50, 86, 94, 166, 167, 185, 236, 237, 261, 281, 338, 474, 551, 568, 659, 761, 784], "ζ = 3/4*": [24, 63, 86, 108, 160, 164, 185, 227, 243, 273, 278, 348, 470, 550, 568, 681, 777, 784], "ζ = 1": [15, 61, 102, 121, 158, 159, 182, 219, 237, 274, 289, 352, 469, 551, 568, 697, 780, 788]}, "(0, 0, ζ)": {"ζ = 0": [0, 0, 0, 125, 157, 181, 185, 201, 257, 265, 317, 401, 480, 522, 649, 692, 698, 787], "ζ = 1/8*": [14, 18, 36, 120, 155, 178, 195, 208, 256, 267, 315, 400, 480, 521, 650, 688, 702, 786], "ζ = 1/4*": [26, 35, 66, 110, 148, 178, 211, 226, 255, 272, 309, 399, 478, 521, 654, 683, 706, 785], "ζ = 3/8*": [33, 46, 85, 105, 140, 178, 223, 240, 260, 277, 299, 397, 477, 520, 657, 679, 708, 784], "ζ = 1/2": [40, 44, 96, 102, 136, 178, 227, 244, 268, 280, 291, 396, 477, 519, 659, 677, 709, 783]}}, "density_of_states": {"bin_width_cm-1": 40, "percent_of_modes": [4, 8, 8, 8, 10, 8, 9, 6, 5, 1, 0, 3, 3, 6, 4, 2, 4, 2, 3, 8]}, "mean_frequency_cm-1": 334, "mean_frequency_by_element_cm-1": {"Te": 170, "O": 416}, "debye_temperature_of_the_mean_frequency_K": 640, "widest_gap_cm-1": 62, "branch_groups": [{"branches": 12, "range_cm-1": [0, 407], "kinetic_energy_percent": {"O": 55, "Te": 45}}, {"branches": 1, "range_cm-1": [469, 494], "kinetic_energy_percent": {"O": 86, "Te": 14}}, {"branches": 5, "range_cm-1": [519, 790], "kinetic_energy_percent": {"O": 92}}], "zero_point_energy_meV_per_atom": 62.1, "vibrational_free_energy_meV_per_atom": {"50 K": 61, "100 K": 58, "200 K": 45, "298 K": 23, "600 K": -80, "1000 K": -271}, "vibrational_entropy_J_per_K_mol_atoms": {"50 K": 3.5, "100 K": 8.5, "200 K": 17.5, "298 K": 24.6, "600 K": 39.7, "1000 K": 51.8}, "isochoric_heat_capacity_J_per_K_mol_atoms": {"50 K": 4.8, "100 K": 9.9, "200 K": 16.1, "298 K": 19.4, "600 K": 23.1, "1000 K": 24.3}, "isochoric_specific_heat_at_298_K_J_per_g_K": 0.365, "mean_on_site_force_constant_N_per_m": {"Te": 414, "O": 211}, "rms_displacement_along_one_axis_at_298_K_Å": null, "rms_displacement_along_one_axis_at_0_K_Å": null, "rms_displacement_by_axis_at_298_K_Å": null}, "measured": ["Measured on TeO2 (P43212): Debye temperature 235 K (single crystal, from elastic constants, resonant ultrasound elastic constants to 10 K).", "Measured on TeO2 (amorphous): Debye temperature 249 K (298 K, from elastic constants, sound velocity).", "Measured on TeO2 (P41212): heat capacity 16 cal/(mol K), or 22.3 J/(K·mol of atoms) (298 K).", "Measured on TeO2 (P41212): heat capacity 21.3 J/(K·mol of atoms) (298 K).", "Measured on TeO2 (P41212): heat capacity 63.9 J/(mol K) (298 K).", "Measured on TeO2 (alpha-TeO2 tetragonal, P41212): highest zone-centre phonon 784 cm⁻¹ (single crystal, polarized Raman).", "Measured on TeO2 (P43212): highest zone-centre phonon 786 cm⁻¹ (single crystal, 85 K, Raman scattering).", "Measured on TeO2 (P41212): standard entropy 23.7 J/(K·mol of atoms) (298 K).", "Measured on TeO2 (P41212): standard entropy 17.7 cal/(mol K), or 24.7 J/(K·mol of atoms) (298 K)."], "structure": {"cell": {"a": 7.683, "b": 4.657, "c": 5.363, "beta": 95.55}, "sites": [["Te", "4c", 0.1365, 0, 0.2728], ["O", "2a", 0, 0.7901, 0], ["O", "2b", 0, 0.7952, 0.5], ["O", "4c", 0.1959, 0.214, 0.6871]], "relaxed_in": "r²SCAN", "starting_structure": "a calculated one from the Alexandria database"}, "ground_state": {"method": "r²SCAN", "program": "dft", "energy_above_hull_meV_per_atom": 35, "magnetic_order": "none"}, "notes_on_the_results": {"notes": ["No mode is imaginary at the wavevectors that were calculated. Between them the interpolation dips to 31i cm⁻¹ in a few modes, which is probably its own error. Calculated directly at q = (0, 2/5, 0), where it gave 30i, the lowest mode is 18 cm⁻¹. At its other dips, calculated directly, the lowest mode is 10 cm⁻¹ at q = (1/8, 1/8, 0) and 38 cm⁻¹ at q = (2/3, 0, −1/6).", "The zone's boundary is listed only where a wave doubles the cell. The softest mode there has 86% of its kinetic energy on Te and 14% on O, and moves the atoms mostly along c.", "The displacements are unsettled and may be far off, and the sums at 50 to 200 K are less sure than the rest, since they rest on the longest waves, which the interpolation makes too soft.", "The remaining notes are on the crystal's structure and ground state.", "The crystal lies 35 meV per atom above another structure of this formula, a measured one (COD 1520934) in space group P2_12_12_1.", "Another structure of this formula, a measured one (COD 1530871) in space group P4_32_12, lies 34 meV per atom below the crystal."]}, "run_times": {"this_property": ["r²SCAN single point, 98 runs: from 7 s (6 atoms, 90 k-points) to 29 s (30 atoms, 18 k-points) on 4 vCPUs (AMD EPYC), summing to 25 min.", "r²SCAN single point, 27 runs: from 13 s (36 atoms, 24 k-points) to 30 s (48 atoms, 25 k-points) on 16 vCPUs, summing to 9.1 min.", "r²SCAN DFPT permittivity and Born charges with their ground state (6 atoms, 90 k-points, further k-points of its own for the field's response): 20 s on 4 vCPUs (AMD EPYC).", "phonopy, phonon spectrum and thermal properties from given force constants (6 atoms): 3 s on 4 vCPUs (Intel Xeon).", "phonopy, phonon density of states from given force constants (6 atoms): 2 s on 4 vCPUs (Intel Xeon).", "phonopy, phonon dispersion from given force constants (6 atoms): 2 s on 4 vCPUs (Intel Xeon).", "Together these used 4.1 vCPU-hours."]}}